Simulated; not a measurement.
{"title": "HF breaking the C–C dimer bond of (*C)₂(*CF)CF, on diamond(100)-(2×1), with one F on each dimer atom", "sort": "cleavage of a dimer bond", "process": "chemical etching, by neutral molecules or atoms in a vacuum, with no ions, light or solvent", "equation": "(*C)₂(*CF)CF + HF(g) → (*C)₂CF₂ + *CHF", "notation": "A star marks an atom that is bound to the rest of the solid, a dot a dangling bond, and (g) one molecule or atom in the gas.", "surface": "diamond(100)-(2×1), with one F on each dimer atom. It was made from the H-ended face, with F in place of each H.", "molecules": ["HF, hydrogen fluoride"], "series": [{"series": "A molecule breaks one of a surface atom's bonds (the proton's relay: none; the surface: diamond(100)-(2×1), with one F on each dimer atom; the site: 1; the bond: to *CF (a dimer bond); the atom's end groups: F; the atom's bonds to the solid: 3)", "what_changes": "the etchant", "here": "HF"}, {"series": "A molecule breaks one of a surface atom's bonds (the etchant: HF; the proton's relay: none; the surface: diamond(100)-(2×1), with one F on each dimer atom; the site: 1; the atom's end groups: F; the atom's bonds to the solid: 3; the kind of bond: one to the solid)", "what_changes": "the bond", "here": "to *CF (a dimer bond)"}, {"series": "A molecule breaks one of a surface atom's bonds (the etchant: HF; the proton's relay: none; the atom's end groups: F; the atom's bonds to the solid: 3; the kind of bond: one to the solid)", "what_changes": "the surface and its site, and where an atom has unlike bonds the one that breaks", "here": "diamond(100)-(2×1), with one F on each dimer atom; site 1; (*C)₂(*CF)CF; bond to *CF (a dimer bond)"}, {"series": "A molecule breaks one of a surface atom's bonds (the etchant: HF; the proton's relay: none; the surface: diamond(100)-(2×1), with one F on each dimer atom; the site: 1; the atom's end groups at first: F; the kind of bond: one to the solid; the earlier steps' gas: F₂)", "what_changes": "the number of earlier steps on that atom, and where an atom has unlike bonds the one that breaks", "here": "0, (*C)₂(*CF)CF, bond to *CF (a dimer bond)"}], "method": {"slab": "The slab was cut from the bulk crystal, with 8 atomic layers and a back of H-ended dimers. The lowest 3 layers and their H are held. For this record DFT relaxed all but the 64 held atoms of the slab's 160 (C₁₂₈H₁₆F₁₆), in a periodic cell of 10.06 by 10.06 Å at 90° (1.01 nm²) that is 25 Å high. The cell's sides and the held atoms' places were set beforehand, with our DFT code, another plane-wave PAW code.", "dft": "Plane-wave PAW DFT in VASP 6.6.1, with a cutoff of 500 eV, a 2×2 mesh of k-points shifted from Γ by 0.5 and 0.5 of a step, Gaussian smearing of 0.01 eV and a dipole correction. Each gas is one molecule in a box, at the same cutoff. The PAW datasets are VASP's C_GW_new, F_GW_new and H_GW, whose projectors are applied in real space on slabs. Structures were converged on r²SCAN+rVV10's own forces, to 0.03 eV/Å unless a doubt says otherwise, by our optimiser, in which a learned potential only chooses the next point. A few later relaxations took BFGS steps instead. Each energy is then a single point from a fresh start, with its total moment held at a whole number. Where a closed shell on a slab had orbitals that polarise easily, or a narrow gap, a start with opposed moments was tried too, and a triplet if that won, if the gap was narrow or, in r²SCAN+rVV10, if one atom had filled and empty levels close together. A molecule with a small gap was tried at other total moments. Other methods began from r²SCAN+rVV10's moments, and on a slab kept an open shell's total. The lowest state is given, and that search can miss a lower one. The values in HSE06-D3(BJ), rev-vdW-DF2 and RPBE are such single points on r²SCAN+rVV10's structures, and not those methods' own minima or saddles. RPBE has no dispersion term, so can put a state that dispersion binds, as it does a large adsorbed molecule, far too high. Short launches in RPBE start each run, seed its spins, and print the charges of r²SCAN+rVV10's orbitals, which they then hold still. Their energies and forces, of which VASP can warn, aren't used. HSE06's exact exchange is on VASP's coarser grid (PRECFOCK = Fast), which by an estimate puts about 1% of such cases off by 0.02 to 0.05 eV, or over 10% of a small value.", "search": "Paths were searched with the potential PET-MAD (PET-MAD-S 1.6, learned from r²SCAN without spin), with D3(BJ) added. From 1 choice of reacting atoms it relaxed 94 poses with the bonds half made, tried to climb from 0 of them to saddles, and drove the bonds from 10 other starts, and found 4 paths, repeats included. 2 of the lowest paths were then tried in DFT. The record gives one that runs downhill from the gas if there is one, and otherwise the lowest, preferring those without side reactions. Each saddle has a negative curvature in DFT, and was followed down on both sides. A lower path, or another reaction altogether, may exist. Any barrier between the gas and the path's start wasn't searched for in DFT. Beside those counts, a second search from 20 new starts, with another learned potential, offered DFT one further path. The path that is given came from it. The lowest product was also sought by a second search, from new starts.", "clusters": "A value “on a cluster” is the slab's in HSE06-D3(BJ), plus the named method's less HSE06-D3(BJ)'s on C9H13F3, which is cut from each structure around the reacting atoms, with H on its 12 cut bonds. A gas is its own cluster. Those runs are PySCF's, all-electron and scalar-relativistic (X2C), with density fitting and no counterpoise correction. The functionals are in x2c-TZVPPall with added diffuse functions, and the VV10 and rVV10 terms are evaluated on densities that were converged without them. CCSD(T) is on restricted Hartree–Fock orbitals in x2c-TZVPPall, with a frozen core, and without the empty natural orbitals that MP2 and HSE06 hardly fill. MP2 adds those orbitals and the step to x2c-QZVPPall with diffuse functions, without extrapolating. Whatever the cluster leaves out, such as most of a molecule's binding by dispersion, stays the hybrid's. As a test of the cut, the change from r²SCAN+rVV10 to HSE06-D3(BJ) in the barrier differs by 0.20 eV between cluster and slab, or 3% of that value. In six steps of deposition, ωB97M-V's values on a cluster lay a mean 0.07 eV (6%) from its values on the whole slab in our DFT code, mostly binding more, and 0.19 eV (25%) for one adsorption.", "zero_point_terms": "They are harmonic, from the vibrations of 10 atoms at and around the reacting bonds, with all the others held. DFT's are from central differences of 0.03 Å, which soften the turning of an X–H, so that a free H₂'s or HF's reads up to about 200i cm⁻¹. "}, "known_errors": ["Where 17 saddles from the same search were set against experiments, mostly for small molecules on silicon and metals, r²SCAN+rVV10's energy from the gas was off by 0.38 eV on average (70% of their mean size), and too low in 16. Against seven measured activation energies of eliminations from silanes, halodisilanes and germanes in the gas, r²SCAN+rVV10 with zero-point terms was off by 0.18 eV on average (8%), and missed our mark on the changes between like reactions (0.28 eV off, or about 100% of their mean size). On those molecules ωB97M-V (7%) and CCSD(T) (5%) met our marks. The highest step of one atom's removal didn't predict the measured activation energies of eight whole etches of Si and SiO₂, and missed our mark. Three of those, all by halogens or their atoms, had a stage for which no path to a stable product was found, and the other five were off by 0.8 eV on average (about 80%). These checks, and any counts of repeated searches, are from calculations in our DFT code, another code. The quickest 26 of 28 steps that were searched afresh in both codes had the same sort of outcome, though in one a search found only a part of the path. Their r²SCAN+rVV10 barriers and other energies differed by a mean 0.018 eV (under 2%), and by at most 0.05 eV but for two reaction energies (0.13 and 0.28 eV), whose searches probably found different products. The other 2 weren't compared.", "In a random 44 steps with a whole barrier, a harder search from another seed moved that by a mean 0.04 eV (3%), and lowered no highest saddle by over 0.05 eV, but in two it found only a barrier 0.3 or 0.5 eV (5 or 48%) higher. Of eight with a partial or stray path, it lowered one by 1.05 eV (75% of those barriers' mean). Of 11 with no barrier, it gave a saddle in one. ", "Energies are electronic ones, extrapolated to no smearing, with no zero-point, thermal or entropy terms and no spin–orbit coupling. They hold for this slab and coverage, and the slab's size wasn't varied for this case."], "reacting_bonds": {"mechanism_searched": "The reacting C atom gains F, and the C atom from which it parts gains H.", "site_and_mechanism": "directly", "bonds_to_form": ["C113–F161", "C116–H162"], "bonds_to_break": ["F161–H162", "C113–C116"]}, "outcome": "One saddle was found on the path.", "values": [{"quantity": "barrier", "definition": "The energy of the saddle less that of the path's start.", "eV": {"r²SCAN+rVV10": 6.02, "CCSD(T) on a cluster": 6.88, "HSE06-D3(BJ)": 6.6, "rev-vdW-DF2": 6.03, "RPBE": 6.78, "ωB97M-V on a cluster": 6.74}, "agreement": "The slab's 3 methods with dispersion span 0.58 eV, or 10% of r²SCAN+rVV10's value.", "zero_point_term_to_add_eV": {"r²SCAN+rVV10": 0.04}}, {"quantity": "saddle's energy from the gas", "definition": "The energy of the saddle less that of the reactants apart. It's negative where the saddle lies below the gas's level.", "eV": {"r²SCAN+rVV10": 5.89, "CCSD(T) on a cluster": 6.82, "HSE06-D3(BJ)": 6.53, "rev-vdW-DF2": 5.95, "RPBE": 6.82, "ωB97M-V on a cluster": 6.67}, "agreement": "The slab's 3 methods with dispersion agree on the sign, and span 0.64 eV, or 11% of r²SCAN+rVV10's value. RPBE, without dispersion, has the same sign as r²SCAN+rVV10.", "zero_point_term_to_add_eV": {"r²SCAN+rVV10": 0.06}}, {"quantity": "reverse barrier", "definition": "The energy of the saddle less that of the path's end.", "eV": {"r²SCAN+rVV10": 0.49, "CCSD(T) on a cluster": 1.01, "HSE06-D3(BJ)": 0.8, "rev-vdW-DF2": 0.34, "RPBE": 0.24, "ωB97M-V on a cluster": 0.92}, "agreement": "The slab's 3 methods with dispersion span 0.46 eV, or 94% of r²SCAN+rVV10's value.", "zero_point_term_to_add_eV": {"r²SCAN+rVV10": -0.16}}, {"quantity": "largest rise", "definition": "Each method's own largest rise from one state to a later one, between the reactants and the products, among the states that it calculated. In r²SCAN+rVV10 it's from the path's start to the saddle.", "eV": {"r²SCAN+rVV10": 6.02, "CCSD(T) on a cluster": 6.88, "HSE06-D3(BJ)": 6.6, "rev-vdW-DF2": 6.03, "RPBE": 6.82, "ωB97M-V on a cluster": 6.74}, "agreement": "The slab's 3 methods with dispersion span 0.58 eV, or 10% of r²SCAN+rVV10's value.", "zero_point_term_to_add_eV": {"r²SCAN+rVV10": 0.04}}, {"quantity": "adsorption energy", "definition": "The energy of the path's start less that of the reactants apart. It's negative where the gas binds, before it reacts. Only places near the reacting sites were searched.", "eV": {"r²SCAN+rVV10": -0.12, "CCSD(T) on a cluster": -0.06, "HSE06-D3(BJ)": -0.07, "rev-vdW-DF2": -0.08, "RPBE": 0.04, "ωB97M-V on a cluster": -0.07}, "agreement": "The slab's 3 methods with dispersion agree on the sign, and span 0.05 eV, or 42% of r²SCAN+rVV10's value. RPBE, without dispersion, has the opposite sign to r²SCAN+rVV10.", "zero_point_term_to_add_eV": {"r²SCAN+rVV10": 0.01}}, {"quantity": "reaction energy", "definition": "The energy of the path's end less that of the reactants apart. It's negative where the step releases energy. The product is the minimum in which this path ends, and may not be the lowest.", "eV": {"r²SCAN+rVV10": 5.4, "CCSD(T) on a cluster": 5.81, "HSE06-D3(BJ)": 5.72, "rev-vdW-DF2": 5.61, "RPBE": 6.58, "ωB97M-V on a cluster": 5.75}, "agreement": "The slab's 3 methods with dispersion agree on the sign, and span 0.32 eV, or 6% of r²SCAN+rVV10's value. RPBE, without dispersion, has the same sign as r²SCAN+rVV10.", "zero_point_term_to_add_eV": {"r²SCAN+rVV10": 0.21}}, {"quantity": "reaction energy to the lowest product found", "definition": "The same equation's energy, to the lowest product found, which was built from another form of it by exchanging the places of unlike groups on one or two atoms, and relaxed by DFT. No path to that product was calculated. This case's series take this value. Its route or site: directly. In it C113 is bonded to F145, F161, C98 and C102; C116 is bonded to H162, F148, C101 and C97; F161 is bonded to C113; H162 is bonded to C116.", "eV": {"r²SCAN+rVV10": 4.77, "HSE06-D3(BJ)": 5.07, "rev-vdW-DF2": 5.03, "RPBE": 6.05}, "agreement": "The slab's 3 methods with dispersion agree on the sign, and span 0.30 eV, or 6% of r²SCAN+rVV10's value. RPBE, without dispersion, has the same sign as r²SCAN+rVV10."}], "rate_constants": {"about": "log₁₀ of rates in s⁻¹ over one saddle at one site, by harmonic transition-state theory. Each takes its method's energies, and r²SCAN+rVV10's quantum vibrations of the atoms that the zero-point terms cover, with those under 50 cm⁻¹ raised to that. The spread is that of the methods with dispersion. It isn't the whole error, since tunnelling, other paths, anharmonic motion and the other atoms' entropy are left out. None is given where a barrier is too low for the theory, or from a molecule that the method binds by under 3kT. They haven't been checked against measurements, and aren't rates of growth or etching.", "tables": [{"of": "From the gas over the saddle. It's for a free site and an ideal gas at 1 Torr, and holds while adsorbed molecules mostly desorb again. None is given where they would mostly fill the site.", "rates": [{"celsius": 25, "log10_per_second": {"r²SCAN+rVV10": -97.8, "CCSD(T) on a cluster": -113.4, "HSE06-D3(BJ)": -108.5, "rev-vdW-DF2": -98.7, "RPBE": -113.4, "ωB97M-V on a cluster": -110.9}, "spread_in_decades": 15.6}, {"celsius": 250, "log10_per_second": {"r²SCAN+rVV10": -54.8, "CCSD(T) on a cluster": -63.7, "HSE06-D3(BJ)": -60.9, "rev-vdW-DF2": -55.3, "RPBE": -63.7, "ωB97M-V on a cluster": -62.2}, "spread_in_decades": 8.9}, {"celsius": 600, "log10_per_second": {"r²SCAN+rVV10": -31.9, "CCSD(T) on a cluster": -37.2, "HSE06-D3(BJ)": -35.5, "rev-vdW-DF2": -32.2, "RPBE": -37.2, "ωB97M-V on a cluster": -36.3}, "spread_in_decades": 5.3}]}, {"of": "From the path's start over the saddle. The molecule can desorb instead, so this doesn't rank gases by how readily they react.", "rates": [{"celsius": 25, "log10_per_second": {"r²SCAN+rVV10": -91.9, "CCSD(T) on a cluster": null, "HSE06-D3(BJ)": null, "rev-vdW-DF2": null, "RPBE": null, "ωB97M-V on a cluster": null}}]}, {"of": "Backwards from the path's end over the saddle.", "rates": [{"celsius": 25, "log10_per_second": {"r²SCAN+rVV10": 7.0, "CCSD(T) on a cluster": -1.8, "HSE06-D3(BJ)": 1.7, "rev-vdW-DF2": 9.6, "RPBE": 11.2, "ωB97M-V on a cluster": -0.3}, "spread_in_decades": 11.4}, {"celsius": 250, "log10_per_second": {"r²SCAN+rVV10": 9.6, "CCSD(T) on a cluster": 4.6, "HSE06-D3(BJ)": 6.6, "rev-vdW-DF2": 11.1, "RPBE": 12.0, "ωB97M-V on a cluster": 5.5}, "spread_in_decades": 6.5}, {"celsius": 600, "log10_per_second": {"r²SCAN+rVV10": 11.1, "CCSD(T) on a cluster": 8.0, "HSE06-D3(BJ)": 9.2, "rev-vdW-DF2": 11.9, "RPBE": null, "ωB97M-V on a cluster": 8.6}, "spread_in_decades": 3.9}]}]}, "states": {"about": "All of these are r²SCAN+rVV10's, unless a key names another method. An atom's number is its place in the cell, and a bonded neighbour is any atom within about 1.3 times the sum of the covalent radii, which at a saddle can be a mere contact. Energies count from the surface before the step, with any arriving gas far away. An imaginary wavenumber is from DFT's curvature along a direction that the optimiser's model gave, so its size is roughly a lower limit. Stiff vibrations are the harmonic ones above 1300 cm⁻¹, of the atoms around the reacting bonds alone. A slab's gap and edges are those of the whole thin slab at its k-points, surface states and underside included, so they aren't the material's own. Those points omit Γ, so they can overstate even the slab's gap, and serve only to compare states. Where a molecule has no bound empty level, its LUMO is a state of its box. The dipole is the whole cell's, and is positive where its positive end is on top. Bader's charges are from VASP's smooth valence density, in basins that critic2 found, and in tests lay up to 0.23 e from those of our DFT code (about 6% of Si's, and 10% of H's). ", "in_order": [{"state": "the surface before the step", "is": "a minimum", "lengths_Å": {"C113–C116": 1.62}, "bonded_neighbours_Å": {"C113": "F145 1.35, C98 1.54, C102 1.54, C116 1.62", "C116": "F148 1.35, C101 1.54, C97 1.54, C113 1.62"}, "bader_charges_e": {"C113": 0.66, "C116": 0.64}, "gap_eV": {"r²SCAN+rVV10": 4.14, "HSE06-D3(BJ)": 4.5}, "band_edges_from_the_vacuum_eV": {"r²SCAN+rVV10": {"highest_filled": -8.62, "lowest_empty": -4.48}, "HSE06-D3(BJ)": {"highest_filled": -9.37, "lowest_empty": -4.86}}, "dipole_e_Å": -2.34}, {"state": "the arriving gas", "is": "a molecule of HF", "lengths_Å": {"F161–H162": 0.92}, "stiff_vibrations_per_cm": [4055], "bonded_neighbours_Å": {"F161": "H162 0.92", "H162": "F161 0.92"}, "bader_charges_e": {"F161": -0.77, "H162": 0.77}, "homo_lumo_gap_eV": {"r²SCAN+rVV10": 9.72, "HSE06-D3(BJ)": 10.73}}, {"state": "the path's start", "is": "a minimum", "energy_eV": -0.12, "lengths_Å": {"C113–F161": 4.04, "C116–H162": 3.1, "F161–H162": 0.92, "C113–C116": 1.62}, "stiff_vibrations_per_cm": [4017], "bonded_neighbours_Å": {"C113": "F145 1.35, C102 1.54, C98 1.54, C116 1.62", "C116": "F148 1.36, C101 1.54, C97 1.54, C113 1.62", "F161": "H162 0.92", "H162": "F161 0.92"}, "bader_charges_e": {"C113": 0.65, "C116": 0.62, "F161": -0.79, "H162": 0.79, "sum over the atoms from the gas": 0.0}, "gap_eV": {"r²SCAN+rVV10": 4.15, "HSE06-D3(BJ)": 4.53}, "dipole_e_Å": -2.68}, {"state": "the saddle", "is": "a saddle", "energy_eV": 5.89, "lengths_Å": {"C113–F161": 1.92, "C116–H162": 1.15, "F161–H162": 1.52, "C113–C116": 2.35}, "angles_deg": {"H162–F161–C113": 45, "C116–C113–F161": 70, "F161–H162–C116": 135, "C113–C116–H162": 23}, "imaginary_wavenumber_per_cm": 355, "stiff_vibrations_per_cm": [1458, 2270], "bonded_neighbours_Å": {"C113": "F145 1.29, H162 1.37, C98 1.53, C102 1.53", "C116": "H162 1.15, F148 1.33, C101 1.49, C97 1.51", "F161": "none", "H162": "C116 1.15, C113 1.37"}, "bader_charges_e": {"C113": 0.86, "C116": 0.59, "F161": -0.57, "H162": 0.16, "sum over the atoms from the gas": -0.41}, "gap_eV": {"r²SCAN+rVV10": 2.99, "HSE06-D3(BJ)": 4.1}, "dipole_e_Å": -2.59}, {"state": "the path's end", "is": "a minimum", "energy_eV": 5.4, "lengths_Å": {"C113–F161": 1.42, "C116–H162": 1.02, "F161–H162": 1.59, "C113–C116": 2.49}, "stiff_vibrations_per_cm": [1334, 1447, 3859], "bonded_neighbours_Å": {"C113": "F145 1.30, F161 1.42, C102 1.58, C98 1.58", "C116": "H162 1.02, F148 1.34, C97 1.51, C101 1.51", "F161": "C113 1.42", "H162": "C116 1.02"}, "bader_charges_e": {"C113": 1.16, "C116": 0.65, "F161": -0.59, "H162": 0.01, "sum over the atoms from the gas": -0.58}, "gap_eV": {"r²SCAN+rVV10": 4.13, "HSE06-D3(BJ)": 4.5}, "dipole_e_Å": -2.35}]}, "structures": {"about": "Positions in Å of the reacting groups and the atoms that hold them, with the vacuum along +z. The minima and saddles are r²SCAN+rVV10's. The slab is periodic in its plane, so two bonded atoms may be printed a cell apart.", "the path's start": "C97 6.29 6.39 12.29; C98 6.29 8.75 12.31; C101 8.80 6.39 12.29; C102 8.80 8.75 12.31; C113 7.55 8.38 13.11; C116 7.55 6.76 13.09; F145 7.54 8.81 14.39; F148 7.55 6.29 14.36; F161 6.42 7.42 16.87; H162 6.85 7.29 16.06", "the saddle": "C97 6.29 6.36 12.29; C98 6.29 8.79 12.35; C101 8.82 6.33 12.26; C102 8.81 8.74 12.30; C113 7.56 8.77 13.19; C116 7.57 6.43 13.08; F145 7.79 9.78 13.97; F148 7.59 5.79 14.24; F161 7.10 8.02 14.90; H162 7.59 7.46 13.57", "the path's end": "C97 6.27 6.30 12.26; C98 6.29 8.76 12.36; C101 8.82 6.30 12.27; C102 8.81 8.77 12.36; C113 7.55 8.85 13.31; C116 7.54 6.37 13.07; F145 7.53 10.03 13.84; F148 7.54 5.95 14.34; F161 7.56 8.21 14.57; H162 7.54 7.38 13.20"}, "run_times": ["search for the step's paths with the learned potential PET-MAD and D3(BJ) (162 atoms): 2,783 s on 16 vCPUs (AMD EPYC).", "starts for a second search with the learned potential PET-MAD and D3(BJ) (162 atoms): 329 s on 8 vCPUs (AMD EPYC).", "searches for saddles and their ends with a learned potential, and not DFT (162 atoms): 40 s on one shared H100.", "single points on a second search's paths with the learned potential PET-MAD and D3(BJ) (162 atoms): 67 s on 4 vCPUs (AMD EPYC).", "search for the lowest product with the learned potential PET-MAD and D3(BJ) (162 atoms): 629 s on 16 vCPUs (AMD EPYC).", "first guesses at the step's saddles with the learned potential PET-MAD and D3(BJ) (162 atoms): 472 s on 16 vCPUs (AMD EPYC).", "relaxations with a learned potential, and not DFT (162 atoms): 64 s on one shared H100.", "checks of the proposed structures with the learned potential PET-MAD and D3(BJ) (162 atoms): 25 s on 8 vCPUs (AMD EPYC).", "single points of a molecule or a capped cluster in HSE06-D3(BJ), ωB97M-V, r²SCAN+rVV10, in a triple-zeta basis, in PySCF, 2 runs (2 to 23 atoms): 10 to 227 s each on 8 vCPUs (AMD EPYC).", "CCSD(T) of a molecule or a capped cluster in a triple-zeta basis, with MP2 in a quadruple-zeta one, in PySCF, 2 runs (23 to 25 atoms): 1,305 to 2,704 s each on 16 vCPUs (Intel Xeon).", "CCSD(T) of a molecule or a capped cluster in a triple-zeta basis, with MP2 in a quadruple-zeta one, in PySCF (2 atoms): 10 s on 8 vCPUs (AMD EPYC).", "single points of a molecule or a capped cluster in HSE06-D3(BJ), ωB97M-V, r²SCAN+rVV10, in a triple-zeta basis, in PySCF, 3 runs (25 atoms): 163 to 230 s each on 16 vCPUs (Intel Xeon).", "CCSD(T) of a molecule or a capped cluster in a triple-zeta basis, with MP2 in a quadruple-zeta one, in PySCF, in which at least one calculation stopped for want of memory, 2 runs (25 atoms): 82 to 96 s each on 16 vCPUs (AMD EPYC, Intel Xeon).", "CCSD(T) of a molecule or a capped cluster in a triple-zeta basis, with MP2 in a quadruple-zeta one, in PySCF, 2 runs (25 atoms): 1,611 to 1,865 s each on 32 vCPUs (AMD EPYC)."]}